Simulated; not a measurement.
{"formula": "Y2VRu3", "space_group": "P6_3/mmc", "property": "electron–phonon coupling and superconductivity", "method": {"name": "Harmonic phonons and their coupling to the electrons by linear response in r²SCAN, without spin–orbit coupling, and then the isotropic Eliashberg equations, with an assumed μ* of 0.13, the conventional value (arXiv:cond-mat/9604124), which we take at the phonons' root mean square energy", "program": "dft", "known_error": "In our tests on 39 superconductors it gave 0.3 to 5.5 times the measured transition temperature, and typically 1.3 times, on 20 its λ was typically 1.5 times the value inferred from experiment, and a few metals that hardly superconduct, or don't, got transitions of up to 12 K."}, "notes": ["The mesh of phonons stands for a supercell 11 Å wide. The electrons' smearing of 0.4 eV, with which the phonons were calculated, can hide a weak charge-density wave. For the sums over the Fermi surface, the phonons and their coupling were interpolated onto a much denser mesh.", "Our own script gets the gap at 0 K, which is Δ and not 2Δ, from the isotropic transition by Mitrović's fit, the coherence length from that gap, and the penetration depth from λ and the plasma energy, as means over directions for a crystal without defects."], "caution": "Some of these results are doubtful; see the notes after them.", "values": {"electron_phonon_coupling_lambda": 0.85, "lambda_by_the_element_that_moves": {"Y": 0.25, "V": 0.08, "Ru": 0.52}, "three_lowest_branches_share_of_lambda_percent": 21, "most_strongly_coupled_share_of_the_zone_that_gives_half_of_lambda_percent": 39, "superconducting_temperature_K": 6.2, "superconducting_temperature_at_other_mu_star_K": {"0.10": 7.8, "0.16": 4.8}, "superconducting_temperature_anisotropic_K": 7.4, "superconducting_temperature_by_mcmillans_formula_K": 6.4, "superconducting_temperature_by_allen_and_dynes_formula_K": 6.7, "superconducting_gap_meV": 0.99, "gap_spread_percent": 100, "london_penetration_depth_nm": 100, "coherence_length_nm": 33, "sommerfeld_coefficient_with_phonon_enhancement_mJ_per_K2_per_mol_of_formula_units": 15, "states_of_both_spins_at_fermi_level_per_eV_per_atom": 0.58, "plasma_energy_eV": 2.7, "root_mean_square_fermi_speed_1e6_m_per_s": 0.29, "coupling_weighted_logarithmic_mean_phonon_energy_meV": 13, "coupling_weighted_root_mean_square_phonon_energy_meV": 15, "lambda_times_mean_square_phonon_energy_meV2": 190, "phonon_energy_below_which_half_of_lambda_lies_meV": 13, "highest_phonon_energy_meV": 33}, "structure": {"cell": {"a": 5.624, "c": 7.687}, "sites": [["Y", "4f", "1/3", "2/3", 0.0578], ["V", "2a", 0, 0, 0], ["Ru", "6h", 0.8342, 0.6684, 0.25]], "relaxed_in": "r²SCAN", "starting_structure": "a guess, made by putting other elements into another crystal's structure, and relaxing or resizing it with learned potentials"}, "ground_state": {"method": "r²SCAN", "program": "dft", "energy_above_hull_meV_per_atom": 0, "magnetic_order": "none"}, "notes_on_the_results": {"notes": ["The density of states is averaged over much less than 0.1 eV, and a mean over that range differs from it.", "The anisotropic transition temperature is from equations that let the gap vary over the Fermi surface, and follow the density of states away from the Fermi level. At a quarter of that temperature, the middle 90% of the states at the Fermi level have gaps of 0.36 to 1.43 meV, a spread of 104% of their mean.", "With an eighth of the points on the mesh for the Fermi surface, λ comes out 1% lower, and the transition 0.2 K lower. The full mesh's density of states is within 3% of the converged one. The phonons' own mesh wasn't refined."]}, "run_times": {"this_property": ["r²SCAN single point, 2 runs (12 atoms): 22 s (48 k-points) and 27 s (567 k-points) on 4 vCPUs (Intel Xeon).", "r²SCAN relaxation (12 atoms, 245 k-points, 4 steps): 9 s on 16 vCPUs (Intel Xeon).", "r²SCAN DFPT electron–phonon coupling with its ground state, Boltzmann resistivity and Eliashberg equations (12 atoms, 6×6×6 k-mesh, 2×2×2 q-mesh, 16×16×16 fine k- and q-mesh): 18 min on 60 vCPUs (Intel Xeon).", "Together these used 18 vCPU-hours."]}}